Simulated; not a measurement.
{"formula": "RbAcCr2O8", "space_group": "P-3m1", "property": "refractive index and optical absorption", "method": {"name": "r²SCAN by independent particles, moved to HSE06's gap, without excitons, local fields, phonons or spin–orbit coupling", "program": "dft", "known_error": "In our tests on 54 crystals with direct gaps over 1.2 eV, it missed the refractive index measured below the gap by 3% on average, while Abbe numbers were about a quarter too high, and absorption near the edge was often only half the measured."}, "notes": ["The chromate ion also absorbs light below this gap, by an excitation within the ion, so the gap is no edge of absorption. The onsets and the Abbe number are then too high, and the index too low.", "The onsets share the error of HSE06's gap. We have no test on chromates, and in our tests on 35 oxides of other early transition metals with wide gaps, HSE06 lay 1.0 eV above the measured edge of absorption on average.", "The remaining notes are on the crystal's structure and ground state.", "In a chromate or an alkali metal's vanadate, the gap in r²SCAN can be too wide, as four were by 15 to 23% in our tests."], "structure": {"cell": {"a": 5.917, "c": 8.115}, "sites": [["Rb", "1a", 0, 0, 0], ["Cr", "2d", "1/3", "2/3", 0.2297], ["Ac", "1b", 0, 0, 0.5], ["O", "2d", "1/3", "2/3", 0.0334], ["O", "6i", 0.1811, 0.8189, 0.2982]], "relaxed_in": "r²SCAN", "starting_structure": "a calculated one from the Alexandria database"}, "values": {"refractive_index_at_long_wavelengths": 1.84, "electronic_permittivity": 3.38, "refractive_index_at_589_nm": 1.9, "refractive_index_at_589_nm_by_polarisation": {"across c": 1.89, "along c": 1.93}, "birefringence_at_long_wavelengths": 0.041, "birefringence_at_589_nm": 0.038, "abbe_number": 18, "onset_of_direct_absorption_at_1_per_μm_eV": 4.29, "onset_above_band_gap_eV": 0.0, "onset_of_direct_absorption_at_10_per_μm_eV": 4.38, "direct_absorption_at_589_nm_per_μm": 0, "efficiency_of_an_ideal_solar_cell_0.5_μm_thick_by_direct_absorption_percent": 0.0}, "ground_state": {"method": "r²SCAN", "program": "dft", "energy_above_hull_meV_per_atom": 20, "magnetic_order": "none"}, "notes_on_the_results": {"notes": ["Every transition is moved up by 1.10 eV, which makes the least direct gap 4.29 eV, as in HSE06. That is also its band gap.", "The transition across r²SCAN's least direct gap, at Γ, is weak: its Kane energy 2|p|²/m is 0.60 eV, as a mean over polarisations (0.60 across c and 0.62 along c). Several states lie at each end, and the Kane energy is summed over those at one end. The first transition at that point whose mean Kane energy is 1 eV or more lies 1.16 eV higher. But absorption is strong just above that gap, so the transition across the least direct gap doesn't describe the edge.", "Up to 11 eV, the mean ε₂, smoothed by 0.1 eV, has peaks of 6.4 at 4.7 eV, 4.4 at 6.4 eV and 5.3 at 7.6 eV."]}, "run_times": {"this_property": ["HSE06 single point with band energies (12 atoms, 36 k-points, bands at 6 k-points): 18 s on 16 vCPUs (AMD EPYC).", "r²SCAN single point with independent-particle optics, 2 runs (12 atoms, 100 k-points): 31 s (1 k-point for the optics, 45 empty bands) and 8.0 min (70 empty bands, k·p interpolation between the k-points) on 4 vCPUs (Intel Xeon).", "Together these used 39 vCPU-minutes."]}}